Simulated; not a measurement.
{"material": "amorphous SiO₂/largely crystalline HfO₂ with an oxide layer of 50% B and 50% Dy", "family": "dipole layers between amorphous silica and largely crystalline hafnia", "design": {"dopant": "B", "codopant": "Dy", "share": 50}, "added_cations_1e14_per_cm2": {"B": 3.63, "Dy": 3.63}, "method": "Learned potentials made this structure. NEP89 quenched the two films, and PET-MAD relaxed them, and then, with every mass set to 25 u, melted the middle of the stack at 5000 K, held it at 3200 K for 4.5 ps, cooled it to 1400 K in 9 ps and then to 100 K, and relaxed it. r²SCAN in our DFT code at 500 eV (PAW, Γ point, dipole correction) then relaxed it for up to 12 steps, towards 0.12 eV/Å. Atoms tagged 0 stayed where the potentials put them, and those tagged 2 moved as one body. The undoped stacks' and crystalline oxides' values were calculated beforehand in our DFT code, with the same PAW files. A threshold shift is the vacuum step of a blank, which is the same stack with a layer of HfO₂, less this stack's. The learned potential is poor for open 4f shells, so it melted Y in place of Dy, and only the DFT relaxation tells the two apart. There Dy is trivalent, with its 4f electrons held in the core, so their levels are left out of the gap.", "check_against_measurements": "This method missed its check: for six elements, differences between mean shifts were 0.32 V off, where 0.25 was allowed and predicting no change gives 0.44. That supports a large change's direction, and not its size. The other quantities are unchecked. No measured shift was compared for B. Measured with Dy alone, in other stacks: about −0.25 V from a 1 nm cap, of which an unknown share reached the interface (Van Elshocht et al., Journal of Vacuum Science and Technology B 27, 209, 2009).", "limits": "There is no silicon channel, gate metal or fixed charge, and the layer was put at the interface by hand. The potentials have no explicit long-range electrostatics. PET-MAD's energies favour large dipoles more than r²SCAN's do, so it probably exaggerates differences between layers. The slab's free faces can set its gap. The melt's height is fixed by an assumed volume for each oxide, which the added thickness mostly repeats.", "note": "This is one small glass. Its step scatters from glass to glass by 0.6 to 1.2 V, depending on the layer, so only the mean of many is a prediction. A state's shares are as our DFT code divides it among the atoms, and another division would give other shares.", "caution": "Some of these results are doubtful; see the notes after them.", "zero_of_the_shifts": "The blank only adds HfO₂ to HfO₂, which should shift nothing, yet its vacuum step lies 0.26 ± 0.05 V from that of the stack with no layer, for an unknown cause. So the zero of these shifts is unsure by about that much, and those from the blank were mostly more negative than the measured ones.", "threshold_shift_of_all_cells_V": {"mean": -0.361, "standard_error": 0.077, "cells": 128, "mean_from_the_stack_with_no_layer": -0.097}, "r2SCAN": {"vacuum_step_hafnia_less_silica_eV": -1.711, "slab_gap_eV": 3.285, "highest_filled_state_shares": {"Si": 0.02, "O": 0.95, "Hf": 0.0, "B": 0.02, "Dy": 0.01}, "lowest_empty_state_shares": {"Si": 0.0, "O": 0.46, "Hf": 0.54, "B": 0.0, "Dy": 0.0}, "threshold_shift_V": 1.09, "largest_force_left_eV_per_angstrom": 0.099, "dopants": {"B": {"effective_coordination_number": 2.95, "oxygen_bond_angstrom": 1.362, "share_of_its_oxygens_on_Si": 0.5, "share_of_its_oxygens_on_Hf": 0.33}, "Dy": {"effective_coordination_number": 4.9, "oxygen_bond_angstrom": 2.23, "share_of_its_oxygens_on_Si": 0.35, "share_of_its_oxygens_on_Hf": 0.65}}, "Si_O_Si_bridges": 39, "oxygens_on_one_Si": 18, "O_O_bonds": 0}, "structure_from_the_learned_potentials": {"cell_angstrom": [10.5, 10.5, 29.0], "elements": "Si O O Si Si O O O O Si O O O Si O Si O Si O O O O Si O Si Si Si Si O O Si O O O Si Si Si Si O O O O Si O O O Si O O O O O O O O Si O O O O O O O O O Si O Si O Si O Si O O O Hf O O Hf O Hf Hf Hf O O Hf Hf O Hf O O O Hf O Hf O O O O O Hf Hf O O Hf O Hf O O O O O O Hf Hf O O Hf O O O O O Hf O Hf O O O Hf O Hf O O O Hf Hf O O Hf O O O O O B Dy B O Dy O Dy O B O O O O O B O O O Dy", "tags": "01111010111010101101110001110011001101001000010100111111110111100010000121221121212121122221121111212221221111211112212212112222221221121211212111111111111111111111", "positions_angstrom": [[6.169, 8.598, 8.496], [1.629, 9.598, 11.684], [9.975, 3.192, 9.71], [0.557, 8.484, 11.299], [8.973, 5.586, 14.726], [3.147, 6.063, 6.737], [3.753, 6.141, 10.728], [7.966, 6.501, 5.993], [5.469, 7.944, 9.796], [6.047, 8.575, 13.389], [0.701, 0.832, 13.328], [3.481, 0.656, 8.156], [7.211, 3.377, 11.91], [1.668, 5.991, 7.427], [7.615, 8.345, 13.005], [1.436, 3.488, 6.128], [3.364, 5.94, 19.416], [2.059, 0.199, 12.776], [7.749, 8.847, 8.687], [10.394, 2.77, 15.03], [5.073, 1.311, 10.222], [1.413, 7.143, 11.425], [9.06, 3.06, 6.473], [9.16, 4.525, 7.118], [2.323, 1.757, 8.344], [10.333, 4.123, 10.971], [7.588, 4.927, 11.929], [2.152, 6.13, 10.433], [2.502, 4.258, 5.114], [5.231, 5.897, 5.337], [8.932, 7.972, 9.372], [9.058, 5.141, 11.199], [0.892, 1.212, 8.866], [1.892, 6.64, 8.907], [5.177, 6.9, 11.028], [1.927, 10.195, 18.029], [6.396, 6.218, 6.48], [3.773, 3.596, 13.447], [6.425, 4.864, 7.418], [9.197, 1.808, 7.507], [7.805, 5.42, 13.538], [5.918, 7.503, 7.336], [6.14, 3.351, 6.841], [2.119, 2.193, 6.792], [5.834, 2.175, 7.91], [2.947, 2.679, 9.548], [3.899, 4.96, 5.764], [5.057, 7.899, 12.299], [10.445, 3.09, 5.533], [4.702, 3.563, 6.092], [2.172, 3.664, 13.807], [2.967, 1.157, 11.857], [1.302, 4.771, 10.663], [0.002, 3.312, 12.369], [6.368, 5.813, 11.278], [3.739, 2.167, 10.882], [4.06, 3.426, 11.817], [8.785, 0.916, 9.867], [7.493, 2.953, 5.958], [8.89, 0.742, 12.723], [8.244, 7.675, 10.83], [10.358, 8.643, 9.816], [7.415, 8.217, 18.179], [9.209, 6.753, 8.324], [0.376, 6.528, 6.506], [5.028, 0.92, 8.575], [10.455, 5.194, 14.18], [9.854, 1.72, 8.989], [5.696, 10.062, 8.075], [9.309, 6.097, 6.876], [1.32, 4.409, 7.487], [0.551, 3.683, 13.861], [7.35, 10.147, 22.068], [9.542, 0.245, 14.91], [2.096, 2.411, 23.833], [5.6, 3.783, 22.358], [9.206, 3.683, 20.265], [0.413, 3.506, 18.088], [3.852, 6.366, 23.461], [5.613, 6.744, 19.941], [2.1, 3.781, 22.36], [7.59, 7.074, 19.868], [9.099, 9.033, 22.361], [9.38, 6.314, 19.764], [5.603, 5.221, 23.884], [0.326, 7.72, 19.607], [2.034, 4.668, 18.632], [7.348, 7.621, 21.876], [0.352, 6.368, 23.461], [0.347, 7.62, 21.876], [9.1, 7.662, 23.834], [7.324, 5.089, 19.018], [5.236, 5.18, 18.749], [5.602, 10.471, 23.883], [4.496, 0.805, 19.948], [8.223, 2.807, 17.791], [0.827, 6.226, 18.284], [3.297, 9.976, 18.955], [2.097, 7.661, 23.836], [8.821, 0.136, 17.258], [2.099, 9.032, 22.362], [7.352, 6.368, 23.46], [3.845, 7.62, 21.877], [5.894, 10.206, 13.482], [0.35, 1.118, 23.458], [0.35, 10.146, 22.07], [3.923, 7.968, 19.646], [5.575, 3.586, 20.109], [9.016, 6.963, 15.575], [1.867, 3.561, 20.252], [0.346, 2.369, 21.874], [5.841, 10.006, 16.51], [8.949, 1.166, 19.868], [0.203, 2.294, 19.74], [7.468, 2.858, 19.655], [9.1, 10.471, 23.884], [3.843, 2.369, 21.875], [8.88, 1.932, 16.026], [0.352, 4.897, 22.071], [2.101, 10.47, 23.885], [0.762, 8.995, 18.004], [5.597, 2.413, 23.829], [2.044, 8.41, 20.334], [5.523, 0.887, 15.105], [2.103, 5.22, 23.886], [3.85, 1.119, 23.459], [9.097, 2.413, 23.83], [3.85, 4.896, 22.071], [5.598, 7.662, 23.832], [9.1, 3.783, 22.358], [1.182, 0.901, 18.773], [7.351, 1.119, 23.457], [3.849, 10.145, 22.071], [9.012, 8.851, 20.134], [6.376, 1.057, 19.317], [5.599, 9.033, 22.36], [7.921, 10.241, 18.923], [7.346, 2.372, 21.874], [5.414, 9.357, 20.259], [5.867, 7.994, 16.73], [9.101, 5.221, 23.884], [3.82, 1.903, 18.494], [7.351, 4.898, 22.068], [4.58, 4.857, 13.996], [2.912, 10.3, 14.147], [4.244, 2.758, 17.54], [6.127, 4.245, 15.298], [8.564, 8.15, 12.072], [4.464, 2.295, 14.15], [9.903, 8.907, 16.027], [7.18, 2.006, 15.039], [9.261, 4.933, 17.906], [9.859, 8.443, 12.411], [2.187, 9.827, 15.261], [5.798, 7.827, 14.786], [8.429, 4.477, 15.82], [5.222, 2.54, 16.658], [3.715, 4.064, 17.621], [5.878, 5.788, 16.917], [9.866, 0.589, 13.593], [1.282, 8.868, 15.127], [2.45, 10.448, 16.496], [4.212, 7.838, 17.697], [7.422, 1.338, 11.433]]}, "structure_after_r2SCAN": {"cell_angstrom": [10.5, 10.5, 29.0], "elements": "Si O O Si Si O O O O Si O O O Si O Si O Si O O O O Si O Si Si Si Si O O Si O O O Si Si Si Si O O O O Si O O O Si O O O O O O O O Si O O O O O O O O O Si O Si O Si O Si O O O Hf O O Hf O Hf Hf Hf O O Hf Hf O Hf O O O Hf O Hf O O O O O Hf Hf O O Hf O Hf O O O O O O Hf Hf O O Hf O O O O O Hf O Hf O O O Hf O Hf O O O Hf Hf O O Hf O O O O O B Dy B O Dy O Dy O B O O O O O B O O O Dy", "tags": "01111010111010101101110001110011001101001000010100111111110111100010000121221121212121122221121111212221221111211112212212112222221221121211212111111111111111111111", "positions_angstrom": [[6.169, 8.598, 8.496], [1.76, 9.573, 11.534], [9.97, 3.208, 9.648], [0.609, 8.511, 11.221], [8.986, 5.562, 14.584], [3.147, 6.063, 6.737], [3.74, 6.163, 10.738], [7.966, 6.501, 5.993], [5.429, 7.96, 9.763], [6.092, 8.653, 13.279], [0.714, 0.81, 13.111], [3.481, 0.656, 8.156], [7.237, 3.431, 11.857], [1.668, 5.991, 7.427], [7.685, 8.513, 12.959], [1.436, 3.488, 6.128], [3.252, 5.932, 19.154], [2.1, 0.2, 12.632], [7.749, 8.847, 8.687], [10.483, 2.76, 14.913], [5.08, 1.339, 10.203], [1.357, 7.114, 11.412], [9.06, 3.06, 6.473], [9.16, 4.525, 7.118], [2.323, 1.757, 8.344], [10.343, 4.134, 10.899], [7.616, 4.981, 11.817], [2.147, 6.13, 10.426], [2.502, 4.258, 5.114], [5.231, 5.897, 5.337], [8.95, 7.986, 9.351], [9.085, 5.173, 11.089], [0.892, 1.212, 8.866], [1.892, 6.64, 8.907], [5.174, 6.907, 10.981], [1.835, 10.208, 17.835], [6.396, 6.218, 6.48], [3.802, 3.686, 13.336], [6.425, 4.864, 7.418], [9.197, 1.808, 7.507], [7.838, 5.537, 13.389], [5.918, 7.503, 7.336], [6.14, 3.351, 6.841], [2.119, 2.193, 6.792], [5.834, 2.175, 7.91], [2.969, 2.731, 9.485], [3.899, 4.96, 5.764], [5.113, 7.942, 12.219], [10.445, 3.09, 5.533], [4.702, 3.563, 6.092], [2.204, 3.733, 13.681], [2.981, 1.223, 11.776], [1.326, 4.754, 10.622], [-0.0, 3.311, 12.284], [6.383, 5.834, 11.157], [3.761, 2.225, 10.814], [4.103, 3.488, 11.722], [8.788, 0.912, 9.862], [7.493, 2.953, 5.958], [8.876, 0.86, 12.658], [8.298, 7.705, 10.83], [10.384, 8.664, 9.754], [7.351, 8.202, 17.958], [9.209, 6.753, 8.324], [0.376, 6.528, 6.506], [5.028, 0.92, 8.575], [10.479, 5.206, 14.058], [9.854, 1.72, 8.989], [5.696, 10.062, 8.075], [9.309, 6.097, 6.876], [1.32, 4.409, 7.487], [0.586, 3.7, 13.749], [7.243, 10.158, 21.818], [9.611, 0.259, 14.767], [1.99, 2.423, 23.584], [5.494, 3.794, 22.108], [9.098, 3.7, 20.02], [0.3, 3.496, 17.837], [3.745, 6.378, 23.211], [5.502, 6.735, 19.695], [1.993, 3.793, 22.111], [7.481, 7.064, 19.64], [8.993, 9.045, 22.111], [9.273, 6.318, 19.577], [5.496, 5.233, 23.634], [0.209, 7.726, 19.381], [1.925, 4.667, 18.355], [7.242, 7.633, 21.627], [0.245, 6.38, 23.211], [0.24, 7.632, 21.626], [8.993, 7.674, 23.584], [7.219, 5.086, 18.798], [5.134, 5.17, 18.512], [5.495, 10.483, 23.634], [4.398, 0.8, 19.711], [8.152, 2.818, 17.576], [0.702, 6.22, 18.066], [3.203, 9.969, 18.744], [1.99, 7.673, 23.586], [8.774, 0.139, 17.056], [1.992, 9.044, 22.112], [7.245, 6.379, 23.21], [3.738, 7.632, 21.628], [5.861, 10.272, 13.369], [0.244, 1.13, 23.209], [0.243, 10.157, 21.82], [3.808, 7.951, 19.404], [5.459, 3.592, 19.873], [9.044, 6.863, 15.547], [1.748, 3.603, 19.997], [0.24, 2.381, 21.624], [5.819, 10.024, 16.415], [8.831, 1.174, 19.627], [0.085, 2.313, 19.5], [7.362, 2.859, 19.406], [8.993, 10.483, 23.634], [3.737, 2.381, 21.625], [8.903, 1.945, 15.85], [0.245, 4.909, 21.821], [1.994, 10.482, 23.635], [0.688, 9.0, 17.779], [5.491, 2.424, 23.58], [1.933, 8.405, 20.09], [5.498, 0.907, 15.014], [1.996, 5.231, 23.636], [3.744, 1.13, 23.209], [8.991, 2.424, 23.58], [3.744, 4.908, 21.821], [5.491, 7.674, 23.582], [8.994, 3.795, 22.108], [1.091, 0.893, 18.609], [7.244, 1.131, 23.207], [3.743, 10.157, 21.821], [8.911, 8.869, 19.893], [6.265, 1.066, 19.084], [5.493, 9.045, 22.11], [7.806, 10.247, 18.671], [7.239, 2.384, 21.624], [5.32, 9.348, 20.017], [5.794, 7.98, 16.568], [8.995, 5.233, 23.634], [3.695, 1.909, 18.281], [7.244, 4.91, 21.818], [4.618, 4.95, 13.856], [2.93, 10.313, 14.015], [4.171, 2.765, 17.355], [6.119, 4.196, 15.14], [8.628, 8.259, 12.034], [4.508, 2.408, 14.078], [9.875, 8.89, 15.84], [7.171, 1.961, 14.911], [9.164, 4.972, 17.69], [9.923, 8.576, 12.351], [2.157, 9.843, 15.097], [5.865, 7.866, 14.647], [8.42, 4.384, 15.584], [5.239, 2.558, 16.57], [3.616, 4.057, 17.36], [5.827, 5.787, 16.708], [9.898, 0.621, 13.453], [1.269, 8.873, 14.952], [2.362, 10.506, 16.317], [4.103, 7.843, 17.461], [7.392, 1.387, 11.383]]}, "notes_on_the_results": {"known_limit": "Where our DFT code holds a lanthanide's 4f shell in the core, it uses pslibrary's PAW files with an added f projector. That projector was set by agreement with VASP, so a repeat in VASP isn't wholly independent. "}, "run_times": ["melt and quench of 2 cells with the learned potential PET-MAD, 64 runs (164 atoms): 2,063 to 5,415 s each on 4 vCPUs (AMD EPYC, Intel Xeon).", "r²SCAN relaxation in our DFT code, 128 runs (164 atoms): 121 to 945 s each on 16 vCPUs (AMD EPYC, Intel Xeon).", "HSE06 single point in our DFT code, 4 runs (164 atoms): 488 to 1,310 s each on 16 vCPUs (AMD EPYC, Intel Xeon)."]}